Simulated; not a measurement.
{"formula": "AuSbO3", "space_group": "C2/m", "property": "point defect", "of": {"defect": "C on O's site", "site": ["O", "8j", 0.1294, 0.1893, 0.329]}, "method": {"name": "r²SCAN supercell at one k-point, searched from several starting structures in PBEsol, corrected for its size, and set against HSE06's band edges", "program": "VASP 6.6.1, with our DFT code for the band edges and the permittivity, our DFT code for the search for higher spins, and pydefect 0.10.1 for the correction", "known_error": "Twenty-four acceptors' levels were 0.26 eV from measured ones on average, and mostly too deep; formation energies were 0.5 eV off for Schottky and Frenkel pairs, nearly all in halides, and a like calculation of neutral oxygen vacancies was 0.8 eV off; those tests had no host whose gap r²SCAN closes."}, "notes": ["Only the nearest neighbours are listed, so longer bonds may be left out."], "caution": "Some of these results are doubtful; see the notes after them.", "structure": {"cell": {"a": 5.394, "b": 9.218, "c": 6.471, "beta": 105.76}, "sites": [["Au", "4g", 0, 0.1813, 0], ["Sb", "4h", 0, 0.34, 0.5], ["O", "4i", 0.4458, 0, 0.6832], ["O", "8j", 0.1294, 0.1893, 0.329]], "relaxed_in": "r²SCAN", "starting_structure": "a calculated one from the Open Quantum Materials Database"}, "values": {"host_band_gap_eV": 0.52, "stable_charges": null, "transition_levels": [{"charges": "0/-1", "above_valence_band_eV": null, "below_conduction_band_eV": null}], "formation_energy_with_fermi_level_at_valence_band_top_eV": {"0": null, "-1": 8.87}, "formation_energy_with_fermi_level_in_mid_gap_eV": null, "growth_for_these_energies": {"chemical_potentials_from_elements_at_0_K_eV": {"C": -3.62, "O": -0.24}, "in_equilibrium_with": ["the phases into which the crystal would decompose, in its place", "elemental Au", "solid Au₂O₃ from the Materials Project", "solid CO₂ from the Materials Project"]}, "unpaired_electrons": {"0": null, "-1": 1}}, "ground_state": {"method": "r²SCAN", "program": "our DFT code", "energy_above_hull_meV_per_atom": 40, "magnetic_order": "none"}, "notes_on_the_results": {"notes": ["The perfect crystal gains by a distortion that a defect or a carrier set off in another calculation, so it is probably unstable at 0 K, and these numbers are for the undistorted form.", "Charges from 0 to −2 were calculated, in a supercell of 60 atoms whose images lie 9.5 Å apart. There, at one mean-value k-point, away from Γ, VASP relaxed nine defect structures with PBEsol, and then, with r²SCAN, the best at each charge that the defect held. A relaxation stops, often at its first step in the second functional, once it is predicted to gain under 4 meV more in the first or 8 meV in the second, and that gain is counted. One that runs out of steps may have up to 50 meV left. The size correction (after Kumagai and Oba) uses a static permittivity of 5.7 to 7.8 by axis, from our DFT code's perturbation theory with r²SCAN. That functional gives this crystal next to no gap, so the permittivity is a rough one, from a coarse k-mesh that avoids the points of high symmetry, and with the response to a field in HSE06. Of two sites it is on the one that is lowest at a charge of −2, by 2.04 eV in PBEsol. Its other charges were started only there, and on another site its levels may differ.", "Aligned by the mean electrostatic potential, HSE06's valence-band top lies 0.40 eV below r²SCAN's, and its conduction-band bottom 0.11 eV above r²SCAN's, whose gap is 0.01 eV with the supercell's settings. Since its bands meet or nearly do, r²SCAN's edges needn't be the same states as HSE06's, so whatever rests on them is rough. Spin–orbit coupling is left out, and may narrow that gap by up to a few tenths of an eV. Unless it is said below, a deep level stays put while those edges move, so its depth changes by that edge's shift.", "It isn't clear whether one of its orbitals shifts with a band edge from r²SCAN to HSE06, which leaves its donor level and its acceptor level unsettled.", "At a charge of −1, with one unpaired electron and 65% of the atoms' spin on one C, it has 1 Au at 1.93 Å and 2 Sb at 2.09 Å, where O had 2 Sb at 2.02 Å and 1 Au at 2.05 Å. At a charge of 0, it has 1 Au at 1.90 Å and 2 Sb at 2.11 Å, where O had 2 Sb at 2.02 Å and 1 Au at 2.05 Å.", "By these energies the crystal can't form from O₂ at 1000 K and 1 bar (−1.10 eV for O), so, of the growths that its competing phases allow, the one that needs the least of that gas is taken, whether or not it is the best. These energies put the crystal 40 meV per atom above its competing phases of other formulas, so it is taken as level with them, which narrows the chemical potentials' range or fixes them.", "Where a closed shell's last filled and first empty orbitals lay close in energy and were at least partly localised, our DFT code relaxed it in r²SCAN both without spin and as a triplet. For the charge of 0, where they lay 0.15 eV apart, the triplet was then relaxed in VASP too, and there it puts a hole into the valence band, and so isn't counted as a state of the defect; its total energy is 0.38 eV lower than the closed shell's. With the true, wider gap the defect might hold such a triplet, so the spin at 0 is unsure in r²SCAN. No state with opposed spins and no net moment was sought.", "For the charge of 0 the higher spin is passed over only for how its spread carriers are counted. With the true, wider gap the defect might hold them otherwise than in r²SCAN, and that spin might then be the lower. So the energy at a charge of 0 turns on that, and isn't settled. That leaves the list of stable charges, the formation energy in mid-gap and the level (0/−1) unsettled.", "No run was made at a positive charge, since the search stops where PBEsol shows no level of the defect's own for more holes, so such a state isn't ruled out.", "This method gives each carrier all of its band edge's move from r²SCAN to HSE06, or none of it, though a carrier may really take a part. Carriers that several atoms near the defect share are given none, which may leave the calculated state too low at a charge of 0. So the energy at a charge of 0 turns on that, and isn't settled. That leaves the list of stable charges and the level (0/−1) unsettled.", "These numbers aren't settled, and are only for information. With the Fermi level at the valence-band top, the formation energy came out at 8.71 eV at a charge of 0. Counted from the valence-band top, the runs put the level (0/−1) at 0.16 eV. In mid-gap the formation energy came out at 8.61 eV.", "With the Fermi level at the valence-band top, the formation energy is 10.73 eV at a charge of −2. By these runs that charge is never stable, and in a larger cell the defect may not keep it.", "With two or more holes, this defect may have a lower structure than the search found, since the atoms around it can then bond or move in more ways than were tried. So the values that this is likeliest to change aren't given, and the others are for the structures that were found.", "The remaining notes are on the crystal's structure and ground state.", "The ground state's bands, in r²SCAN, touch or overlap only slightly, and that functional can close a real gap."]}, "run_times": {"this_property": ["Our DFT code, r²SCAN single point, 2 runs (10 atoms): 5 s (63 k-points) and 9 s (245 k-points) on 4 vCPUs.", "Our DFT code, r²SCAN single point with band energies, 5 runs (10 atoms): from 8 s (180 k-points, bands at 27 k-points) to 2.7 min (180 k-points, bands at 1,373 k-points) on 4 vCPUs, summing to 3.4 min.", "Our DFT code, HSE06 single point with band energies, 2 runs (10 atoms, 100 k-points): 52 s (bands at 4 k-points) and 2.2 min (bands at 5 k-points) on 16 vCPUs.", "Our DFT code, r²SCAN DFPT permittivity and Born charges with their ground state (10 atoms, 48 k-points): 2.4 min on 4 vCPUs (AMD EPYC 9R45).", "Our DFT code, HSE06 DFPT permittivity and Born charges with their ground state (10 atoms, 48 k-points): 12 min on 16 vCPUs (AMD EPYC).", "Our DFT code, r²SCAN DFPT Γ-point phonons with their ground state (10 atoms, 48 k-points): 20 s on 16 vCPUs (AMD EPYC).", "pydefect, finite-size charge corrections, 10 runs: 2 s each on 4 vCPUs (Intel Xeon), summing to 20 s.", "Our DFT code, r²SCAN relaxation of a supercell's atoms, to compare its spins, 2 runs (60 atoms, 1 k-point): 85 s (3 steps) and 2.9 min (spin-polarised, 4 steps) on 4 vCPUs (Intel Xeon).", "Its runs, timed or not, include those on the perfect crystal, and any on an element, but not those behind its hull of competing phases."]}}